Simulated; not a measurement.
{"formula": "Ca2Ni4ZnSn3", "space_group": "P-4m2", "property": "Mössbauer parameters", "of": {"nucleus": "119Sn"}, "method": {"name": "r²SCAN", "program": "dft", "known_error": "In our tests its isomer shifts missed 27 measured ones by 0.12 mm/s on average, and its splittings were typically a quarter off, and too large for tin(II)."}, "notes": ["The parameters are for atoms at rest. Velocities are for the γ ray of 23.87 keV. The splitting has the sign of eQVzz, for the excited level's tabulated quadrupole moment Q of −132 mb (Stone, IAEA, INDC(NDS)-0833, 2021). A site's number counts its element's sites in the structure's order.", "The isomer shift is against CaSnO₃ or SnO₂, from the density at the nucleus by a straight line that is fitted to the measured shifts of 27 sites. How well it ranks similar crystals hasn't been tested.", "Spin–orbit coupling is left out, which can move the gradients at and beside Sn. In our tests it moved some heavy elements' by next to nothing, and Bi's in Bi₂Se₃ by over half.", "Where the asymmetry is near 1, the signs and Vzz's axis say little."], "values": {"sites": {"Sn1": {"isomer_shift_mm_per_s": 1.73, "quadrupole_splitting_mm_per_s": 0.28, "Vzz_1e21_V_per_m2": -3.39, "asymmetry": 0, "Vzz_axis": "along c"}, "Sn2": {"isomer_shift_mm_per_s": 1.74, "quadrupole_splitting_mm_per_s": 0.02, "Vzz_1e21_V_per_m2": -0.23, "asymmetry": 0.89, "Vzz_axis": "at right angles to c"}}, "mean_isomer_shift_mm_per_s": 1.74}, "structure": {"cell": {"a": 4.355, "c": 9.966}, "sites": [["Ca", "2g", 0, 0.5, 0.2471], ["Ni", "1a", 0, 0, 0], ["Ni", "1b", 0.5, 0.5, 0], ["Ni", "2g", 0, 0.5, 0.621], ["Zn", "1c", 0.5, 0.5, 0.5], ["Sn", "1d", 0, 0, 0.5], ["Sn", "2g", 0, 0.5, 0.8716]], "relaxed_in": "r²SCAN", "starting_structure": "a calculated one from the Alexandria database"}, "ground_state": {"method": "r²SCAN", "program": "dft", "energy_above_hull_meV_per_atom": 56, "magnetic_order": "none"}, "notes_on_the_results": {"notes": ["By Löwdin's projections, Sn1's valence shell holds 1.49 s and 3.40 p electrons, of which the p orbital along the axis of Vzz holds 1.12 electrons, and the two across it 1.14 each on average; Sn2's valence shell holds 1.47 s and 3.22 p electrons, of which the p orbital along the axis of Vzz holds 1.08 electrons, and the two across it 1.07 each on average. These counts move charge from anions to cations, so they compare only between sites with like neighbours, and to about 0.03 electron. In our tests an imbalance of under 0.2 electron followed the gradient poorly. In a few test crystals an s electron was worth about +3.6 mm/s of shift, and a p electron −0.4."]}, "run_times": {"this_property": ["r²SCAN single point with electric field gradients (10 atoms, 2,028 k-points): 32 s on 16 vCPUs (AMD EPYC).", "r²SCAN single point with electric field gradients (10 atoms, 968 k-points): 70 s on 4 vCPUs (AMD EPYC).", "r²SCAN single point (10 atoms, 486 k-points): 56 s on 4 vCPUs (AMD EPYC).", "Together these used 17 vCPU-minutes."]}}